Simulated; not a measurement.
{"material": "amorphous Hf₅₇Al₂₆Ti₁₇ oxide", "family": "amorphous high-κ oxides", "design": {"base": "Hf", "second": "Ti", "second_percent": 17, "third": "Al", "third_percent": 26, "fourth": null, "fourth_percent": 0, "nitrogen": 0}, "nominal_atomic_percent": {"Al": 9.06, "Hf": 19.86, "O": 65.16, "Ti": 5.92}, "method": "One cell of this glass, which learned potentials quenched from the melt and DFT then relaxed. One cell's values scatter about the glass's. Springs kept the hot anions from pairing. So fast a quench leaves more disorder than a real glass has, and the composition may really crystallise or unmix. VASP then calculated the cells in r²SCAN+rVV10 at one k-point, without spin. A cell counts as relaxed if no force is over 0.15 eV/Å. A learned potential proposes how the ions follow a strain or a field, and directions in which it slides are pinned. That can leave one cell's modulus a fifth too high. The moduli are Voigt's averages, an upper bound. Neighbours are counted within 1.32 times the cation's usual distance to its three nearest anions, and their means are over the cations. The mean bond length averages each kind of bond's median. The formation energy is from the elements' crystals and molecules, whose runs had their own cutoff and k-meshes, with no correction. The electrons' responses are plain r²SCAN's. The spectrum is of independent electrons on a finer mesh, with the empty bands raised by HSE06's shift. Tauc's line is fitted where α is 30,000 to 200,000 per cm, and no gap is given where it ends well below the cells' lowest transitions. The index is at 633 nm, from ε∞ in a finite field, with that spectrum's dispersion.", "check_against_measurements": {"summary": "Against measurements on dense films and bulk glasses of oxides and oxynitrides, this method's mean error, and its root-mean-square error in a change, were: density 1% low and 5% (45 cases); Young's modulus 18% low and 21% (29 cases); index 1% high and 3% (34 cases); dielectric constant κ 3% low and 37% (76 cases); Tauc gap 13% low and 23% (31 cases, and 1 with no value). Over amorphous materials of all sorts, they were 1% high and 2% for 50 bond lengths, and 1% high and 13% for 53 coordination numbers. No formation energy or thermal conductivity was compared.", "properties": {"density": {"bar": "met", "least_change_taken_as_resolved": "12%"}, "Young's modulus": {"bar": "missed, with an error in a change of 21% (23% among films), against a bar of 11% and 64% for predicting no change", "least_change_taken_as_resolved": "26%"}, "refractive index": {"bar": "missed, with an error in a change of 4.1% among films, against a bar of 3.5% and 19% for predicting no change", "least_change_taken_as_resolved": "7%"}, "dielectric constant κ": {"bar": "missed, with an error in a change of 37% (45% among films), against a bar of 15% and 90% for predicting no change", "least_change_taken_as_resolved": "57%"}, "Tauc gap": {"bar": "missed, with an error in a change of 23%, against a bar of 9% and 39% for predicting no change", "least_change_taken_as_resolved": "26%"}, "mean bond length": {"bar": "missed, with an error in a change of 2.7% among films, against a bar of 2% and 22% for predicting no change", "least_change_taken_as_resolved": "4%"}, "mean coordination number": {"bar": "missed, with an error in a change of 13% (15% among films), against a bar of 10% and 69% for predicting no change", "least_change_taken_as_resolved": "17%"}}}, "atoms_in_the_cell": {"Al": 8, "Hf": 20, "O": 64, "Ti": 6}, "density_g_per_cm3": 7.544, "youngs_modulus_gpa": 146.481, "mean_coordination": 5.941, "mean_bond_length_angstrom": 2.042, "formation_energy_ev_per_atom": -3.545, "static_dielectric_constant": 21.258, "refractive_index": 2.097, "tauc_gap_ev": 4.193, "bulk_modulus_gpa": 150.579, "shear_modulus_gpa": 54.744, "electronic_dielectric_constant": 4.253, "hse06_gap_between_levels_at_gamma_ev": 4.071, "failures": [], "structure_from_the_learned_potential": {"cubic_cell_side_angstrom": 10.424, "positions_angstrom": {"Al": [[9.958, 7.447, 1.583], [7.184, 5.583, 7.089], [2.041, 8.967, 6.486], [5.823, 6.626, 9.83], [10.258, 1.41, 3.644], [6.419, 4.811, 1.65], [2.393, 7.908, 1.821], [2.547, 0.014, 3.615]], "Hf": [[5.018, 1.35, 1.979], [4.162, 4.085, 10.017], [0.634, 9.275, 9.289], [7.207, 3.224, 4.708], [2.05, 6.247, 9.289], [1.993, 1.496, 6.526], [7.252, 10.353, 4.228], [4.294, 4.578, 6.429], [5.881, 1.333, 7.142], [0.224, 2.894, 8.938], [9.31, 0.535, 1.038], [5.223, 8.255, 6.066], [9.026, 5.613, 9.5], [9.16, 0.497, 7.076], [7.942, 6.455, 3.784], [4.126, 8.888, 9.411], [9.239, 3.773, 2.06], [7.158, 2.971, 9.708], [5.219, 8.172, 2.59], [0.076, 6.422, 6.546]], "O": [[3.287, 9.252, 2.503], [9.138, 9.851, 5.346], [3.127, 2.524, 0.477], [6.524, 5.055, 8.711], [0.441, 4.747, 5.595], [3.381, 1.403, 2.973], [5.232, 5.434, 0.528], [6.742, 8.262, 4.394], [0.145, 3.866, 0.36], [9.229, 5.896, 2.278], [9.291, 7.167, 5.132], [1.136, 2.11, 4.702], [6.232, 1.812, 3.632], [7.84, 4.666, 0.503], [7.47, 1.232, 8.387], [0.768, 10.21, 3.587], [2.442, 4.957, 0.39], [0.016, 6.73, 10.373], [10.372, 2.075, 7.041], [3.651, 6.744, 2.161], [8.895, 8.223, 2.894], [5.947, 10.043, 2.606], [1.177, 7.665, 7.978], [0.533, 5.108, 8.374], [5.409, 8.186, 0.437], [0.886, 10.152, 7.258], [0.659, 4.231, 2.937], [5.953, 9.032, 8.305], [7.589, 7.195, 9.872], [7.729, 5.08, 5.476], [8.779, 0.483, 2.979], [5.871, 3.215, 6.442], [3.592, 8.579, 7.232], [5.724, 3.13, 1.054], [2.102, 2.388, 8.465], [3.039, 3.107, 5.882], [7.621, 10.093, 0.328], [0.312, 1.94, 1.959], [4.308, 7.568, 4.443], [2.44, 10.209, 9.402], [5.17, 2.575, 8.977], [7.692, 1.44, 5.825], [2.684, 10.295, 5.385], [8.284, 2.263, 0.779], [9.081, 2.796, 3.924], [3.921, 0.902, 7.564], [0.921, 7.636, 2.674], [6.316, 6.462, 2.508], [8.713, 6.338, 7.614], [8.759, 3.661, 8.684], [4.138, 6.889, 9.14], [2.264, 8.024, 0.025], [1.129, 7.919, 5.428], [10.301, 0.948, 9.595], [7.424, 4.323, 3.0], [2.862, 5.518, 5.24], [5.658, 6.376, 6.657], [2.989, 4.185, 2.945], [3.374, 4.782, 8.251], [10.191, 9.138, 0.685], [9.044, 9.279, 8.4], [4.659, 0.352, 0.052], [5.8, 10.209, 5.808], [5.2, 4.696, 4.448]], "Ti": [[3.898, 5.699, 3.719], [1.767, 3.579, 1.578], [10.238, 8.614, 4.162], [1.662, 3.952, 4.585], [7.473, 9.012, 9.399], [3.482, 1.321, 9.368]]}}, "structure_relaxed_by_dft": {"cubic_cell_side_angstrom": 10.391, "positions_angstrom": {"Al": [[9.904, 7.444, 1.582], [7.167, 5.568, 7.085], [2.023, 8.924, 6.478], [5.797, 6.587, 9.787], [10.239, 1.408, 3.627], [6.387, 4.793, 1.645], [2.373, 7.884, 1.804], [2.545, 0.013, 3.608]], "Hf": [[5.013, 1.341, 1.981], [4.155, 4.054, 9.98], [0.616, 9.205, 9.267], [7.206, 3.194, 4.705], [2.077, 6.221, 9.238], [2.002, 1.483, 6.506], [7.249, 10.303, 4.208], [4.301, 4.569, 6.404], [5.863, 1.295, 7.13], [0.221, 2.913, 8.887], [9.292, 0.554, 1.024], [5.197, 8.243, 6.033], [9.011, 5.592, 9.496], [9.147, 0.496, 7.079], [7.892, 6.431, 3.783], [4.109, 8.882, 9.362], [9.201, 3.775, 2.051], [7.134, 2.951, 9.67], [5.202, 8.149, 2.551], [0.079, 6.386, 6.523]], "O": [[3.279, 9.223, 2.484], [9.128, 9.806, 5.338], [3.124, 2.507, 0.51], [6.471, 5.016, 8.683], [0.428, 4.706, 5.58], [3.393, 1.4, 2.996], [5.198, 5.415, 0.529], [6.72, 8.212, 4.394], [0.103, 3.895, 0.342], [9.184, 5.892, 2.254], [9.264, 7.129, 5.109], [1.151, 2.089, 4.681], [6.239, 1.806, 3.607], [7.803, 4.652, 0.501], [7.476, 1.237, 8.366], [0.769, 10.179, 3.555], [2.428, 4.934, 0.372], [0.01, 6.769, 10.318], [10.355, 2.079, 7.011], [3.625, 6.718, 2.143], [8.838, 8.212, 2.894], [5.951, 10.003, 2.591], [1.186, 7.631, 7.932], [0.543, 5.084, 8.342], [5.396, 8.157, 0.418], [0.878, 10.112, 7.247], [0.659, 4.239, 2.923], [5.943, 9.063, 8.255], [7.549, 7.159, 9.831], [7.694, 5.059, 5.475], [8.765, 0.493, 2.969], [5.837, 3.169, 6.412], [3.577, 8.55, 7.216], [5.701, 3.119, 1.044], [2.111, 2.389, 8.456], [3.033, 3.097, 5.875], [7.595, 10.075, 0.332], [0.328, 1.954, 1.935], [4.271, 7.554, 4.423], [2.408, 10.176, 9.389], [5.156, 2.54, 8.945], [7.677, 1.413, 5.817], [2.673, 10.242, 5.373], [8.243, 2.264, 0.797], [9.07, 2.79, 3.912], [3.898, 0.864, 7.557], [0.907, 7.608, 2.666], [6.284, 6.441, 2.488], [8.695, 6.314, 7.602], [8.721, 3.662, 8.638], [4.135, 6.875, 9.089], [2.269, 7.996, 0.014], [1.131, 7.878, 5.402], [10.242, 0.951, 9.536], [7.39, 4.317, 3.003], [2.841, 5.503, 5.244], [5.649, 6.37, 6.645], [2.985, 4.16, 2.941], [3.367, 4.766, 8.219], [10.16, 9.122, 0.708], [9.011, 9.223, 8.377], [4.64, 0.343, 0.071], [5.763, 10.186, 5.749], [5.18, 4.705, 4.433]], "Ti": [[3.869, 5.702, 3.711], [1.757, 3.575, 1.575], [10.209, 8.579, 4.158], [1.665, 3.933, 4.573], [7.441, 8.982, 9.379], [3.444, 1.311, 9.357]]}}, "run_times": ["melt and quench on the learned potential PET-MAD-S 1.6 (with VASP's single points, to correct its pressure), 6 runs (98 to 103 atoms): 5,550 to 8,080 s each on 4 vCPUs (AMD EPYC).", "r²SCAN+rVV10 relaxation in VASP, 6 runs (98 to 103 atoms): 341 to 2,100 s each on 16 vCPUs (AMD EPYC, Intel Xeon).", "r²SCAN response to a field in VASP, 4 runs (98 to 103 atoms): 1,607 to 1,935 s each on 16 vCPUs (AMD EPYC).", "r²SCAN+rVV10 force constants in VASP, 4 runs (98 to 103 atoms): 748 to 1,114 s each on 16 vCPUs (AMD EPYC, Intel Xeon).", "r²SCAN+rVV10 elastic constants in VASP, with no result: 1,055 s on 16 vCPUs (Intel Xeon).", "HSE06 levels in VASP, 4 runs (98 to 103 atoms): 191 to 305 s each on 16 vCPUs (AMD EPYC, Intel Xeon).", "r²SCAN optical spectrum in VASP, 4 runs (98 to 103 atoms): 496 to 834 s each on 16 vCPUs (AMD EPYC, Intel Xeon).", "r²SCAN+rVV10 elastic constants in VASP, 5 runs (98 to 103 atoms): 1,037 to 1,550 s each on 16 vCPUs (AMD EPYC, Intel Xeon)."]}